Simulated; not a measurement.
{"step": "Nb(CH3O)5* + H* → Nb(CH3O)4* + CH3OH*", "face": "NbSi₂(10-12)", "about": "Part of a network of reactions for the thermal atomic layer deposition of NbSi2 on itself. The slab was cut from the crystal at rev-vdW-DF2's lattice (a = 4.810, c = 6.607 Å), and is 7.6 Å thick, with its lowest 52% of atoms held and Si outermost. In rev-vdW-DF2 it had the lowest surface energy, by only 1 to 3%, of 24 endings of 6 low-index faces that aren't polar, each in its smallest cell, at chemical potentials midway between those of the film's equilibria with its two neighbouring solids. In rev-vdW-DF2's tests of this slab with Cl, CO and an adatom, a finer k-mesh than the energies' moved an energy of adsorption by up to 0.006 eV (0.5%), a wider cell (where the site was the same) by 0.01 eV (1.0%), and more held layers by 0.03 eV (2.5%), where the percentages are of those energies' mean size.", "method": "Plane-wave PAW DFT in our DFT code. rev-vdW-DF2 made the structures and vibrations, from starts that learned potentials proposed, and r²SCAN+rVV10, optB88-vdW and RPBE are single points on those structures. optB88-vdW is close kin to rev-vdW-DF2, so their agreement shows little, and RPBE has no dispersion, so it binds large fragments too weakly. A star marks what is adsorbed. Each fragment is alone in its cell on a clean face, where a film that grows is crowded and rough. Energies are electronic, with no zero-point energy unless they say so. The slab is Nb36Si80, with its lowest 60 atoms held, in a cell of 2.05 nm² by 25 Å, with a dipole correction. Its k-mesh is 2×2 shifted for structures and 2×2 shifted for energies, which are extrapolated from a Gaussian smearing of 0.2 eV. Each energy had a search for lower electronic states. rev-vdW-DF2's also tested for a magnet, and the other methods have spin only where it found one. Wavenumbers are with the slab held still, so by the reduced mass the stretch of a bond to one of its atoms is too low, by up to about half where that atom is much the lighter. Reactants and products are each at their lowest found, and apart, from runs that aren't among those timed here. For a metal complex that any cycle doses, a whole silane, H2, O2, O3 and N2O, that is only among the forms in which it lands from the gas. Atoms count as bonded within 1.22 times the sum of their covalent radii plus 0.1 Å, and hollows of different stacking aren't told apart.", "search": "The learned potential PET-MAD began 36 scans and 80 guesses with the bonds half made, and refined the lowest, which it also tried at 24 other places. Another learned potential climbed from 32 copies of the lowest tops. A second search began from a low pose of Nb(CH3O)5* that DFT had relaxed. DFT tried 5 of the lowest paths, and a lower one may exist. Moves between sites and conformers are taken to be faster than the step. One calculator jumped between all these structures, which is the likely cause of any warning on its trajectory's energy.", "known_errors": ["Against 15 barriers of small molecules on Ru, Rh, Ir and NiAl, derived from measurements (three are those of functionals that match molecular beams, one of them RPBE), the mean absolute error was 0.41 eV (46% of the mean size) in rev-vdW-DF2, 0.50 (55%) in r²SCAN+rVV10, 0.35 (39%) in optB88-vdW and 0.16 (18%) in RPBE. On average rev-vdW-DF2 put the 7 from the gas 0.56 eV (77%) too low, the 5 splittings on the surface 0.29 eV (31%) too low and the 3 recombinations 0.28 eV (22%) too high. In rev-vdW-DF2, 29 differences between them of over 0.2 eV (0.87 on average) were 58% off, and 86% had the right sign. So rev-vdW-DF2 missed our pass mark (0.2 eV and 25%, with differences under 50% off and 85% right in sign). RPBE met it. Trends between faces are barely tested. No measured case had a halogen, a precursor or a large ligand, or was on Mo or a silicide.", "In all 26 whole reactions that were checked against tabulated enthalpies (of metal halides, carbonyls and RuO₄), all four methods put the way from the gaseous precursor to the film too far uphill, by a mean 1.6 to 1.9 eV a molecule (47% to 57% of the mean size). Their spread doesn't show this error, and how it's shared among the steps is unknown.", "A random 162 steps were searched again on PET-MAD alone, about three times as hard and from another seed. In rev-vdW-DF2 its top was over 0.1 eV lower (about 14% of a typical barrier) in 24, and that much higher in 11. Only 10 of the lower ones were converged saddles that lead to the products, and those were at most 0.5 eV lower.", "As a test of the program alone, VASP made r²SCAN+rVV10 single points on the same structures for 1099 steps of smaller fragments without spin. Its barriers differed from our DFT code's by a mean 0.004 eV (0.6% of their mean size), and by at most 0.03."], "outcome": "The top is a saddle that was converged on DFT's forces, with a negative curvature along its mode. DFT relaxations from its two sides gave the structures before and after it. Those could stop at 0.05 eV/Å, so either may be a shelf and no true minimum.", "top_above_the_reactants_eV": {"rev-vdW-DF2": 1.4, "r²SCAN+rVV10": 1.55, "optB88-vdW": 1.43, "RPBE": 1.34, "range": "0.21 eV, 15% of their mean size (0.15 eV without RPBE)"}, "reaction_energy_eV": {"rev-vdW-DF2": 0.79, "r²SCAN+rVV10": 0.89, "optB88-vdW": 0.82, "RPBE": 0.32, "range": "0.57 eV, 81% of their mean size (0.10 eV without RPBE)", "signs": "agree"}, "rates": {"about": "By transition-state theory, at kT/h over the highest in free energy of the top and the two sides, with no tunnelling, diffusion or count of equivalent paths. Where two fragments meet, a constant is per site, and is to be multiplied by both coverages. The adsorbate's atoms vibrate harmonically on a rigid slab, with imaginary modes and those under 50 cm⁻¹ raised to that, which understates the entropy of what is loosely bound.", "°C": [200, 300, 400], "forward": {"rev-vdW-DF2_zero_point_change_to_the_top_eV": -0.07, "rev-vdW-DF2_prefactor_over_the_top_at_300_°C_per_s": "5.3e+13", "log10_rate_constant_per_s": {"rev-vdW-DF2": [-0.5, 2.1, 3.9], "r²SCAN+rVV10": [-2.1, 0.7, 2.7], "optB88-vdW": [-0.8, 1.8, 3.6], "RPBE": [0.1, 2.6, 4.3], "range": [2.2, 1.9, 1.6], "range_without_RPBE": [1.6, 1.4, 1.2]}}, "backward": {"rev-vdW-DF2_zero_point_change_to_the_top_eV": -0.17, "rev-vdW-DF2_prefactor_over_the_top_at_300_°C_per_s": "3.5e+12", "log10_rate_constant_per_s": {"rev-vdW-DF2": [7.8, 8.7, 9.3], "r²SCAN+rVV10": [7.4, 8.3, 9.0], "optB88-vdW": [7.9, 8.7, 9.3], "RPBE": [3.5, 5.1, 6.2], "range": [4.4, 3.6, 3.1], "range_without_RPBE": [0.5, 0.4, 0.3]}}}, "in_rev-vdW-DF2": {"apart": {"Nb(CH3O)5*": "Nb to 2 Nb and 5 Si; O to 1 Si (×2); O to 1 Nb; O to 1 Nb and 1 Si", "H*": "H to 1 Nb and 1 Si", "Nb(CH3O)4*": "Nb to 2 Nb and 5 Si; O to 1 Si (×2); O to 1 Nb", "CH3OH*": "O to 1 Nb"}, "along_the_path": {"before": {"eV_against_the_top_on_the_structures_mesh": -0.87, "parting_Nb1–O26_Å": 2.16, "forming_O26–H27_Å": 2.2, "bonded": "Nb to 2 Nb and 3 Si; O to 1 Si (×2); O to 1 Nb (×2); H to 1 Si"}, "top": {"eV_against_the_top_on_the_structures_mesh": 0.0, "parting_Nb1–O26_Å": 2.35, "forming_O26–H27_Å": 1.26, "bonded": "Nb to 2 Nb and 5 Si; O to 1 Si (×2); O to 1 Nb (×2); H to 1 Si"}, "after": {"eV_against_the_top_on_the_structures_mesh": -0.69, "parting_Nb1–O26_Å": 3.36, "forming_O26–H27_Å": 1.0, "bonded": "Nb to 2 Nb and 5 Si; O to 1 Si (×2); O to 1 Nb (×2)"}}, "at_the_top": {"bonds_to_the_slab_Å": {"Nb1–Si(s)": [2.66, 2.75, 3.13, 3.18, 3.23], "Nb1–Nb(s)": [3.2, 3.33], "O6–Si(s)": [1.73], "O11–Nb(s)": [2.15], "O21–Si(s)": [1.75], "O26–Nb(s)": [2.28], "H27–Si(s)": [1.82]}, "own_bonds_Å": {"Nb1–O6": 2.44, "C2–O6": 1.44, "Nb1–O11": 2.12, "C7–O11": 1.43, "Nb1–O16": 1.94, "C12–O16": 1.4, "Nb1–O21": 2.38, "C17–O21": 1.44, "Nb1–O26": 2.35, "C22–O26": 1.44, "Nb1–H27": 2.1, "O26–H27": 1.26}, "bader_charge_e": -1.35, "bader_charges_e": {"Nb1": 1.83, "C2": 0.45, "O6": -1.33, "C7": 0.48, "O11": -1.14, "C12": 0.56, "O16": -1.12, "C17": 0.45, "O21": -1.33, "C22": 0.46, "O26": -1.1}, "work_function_eV": {"clean": 4.98, "with_it": 3.95}, "d_band_centre_of_the_bonded_atoms_when_clean_eV": 0.64, "largest_move_of_a_slab_atom_Å": 0.46, "wavenumbers_cm-1": "1170i 39 70 74 88 98 105 108 120 127 128 140 148 162 164 173 175 181 200 214 229 237 244 254 272 291 300 308 345 348 427 447 479 500 835 973 974 986 999 1109 1111 1113 1123 1124 1125 1127 1133 1136 1140 1142 1276 1396 1399 1401 1404 1417 1419 1423 1426 1429 1432 1433 1436 1441 1447 1450 2875 2907 2913 2920 2928 2931 2934 2986 2987 2989 3010 3024 3027 3032 3048", "structure_Å": "Nb1 0.00 0.00 1.27; C2 0.74 -3.20 2.35; H3 0.34 -4.21 2.48; H4 1.72 -3.26 1.85; H5 0.84 -2.70 3.33; O6 -0.18 -2.42 1.57; C7 -2.64 -1.18 2.63; H8 -3.68 -0.83 2.65; H9 -2.10 -0.83 3.53; H10 -2.62 -2.28 2.60; O11 -2.01 -0.63 1.47; C12 0.41 0.16 4.52; H13 0.51 -0.76 5.13; H14 1.36 0.73 4.61; H15 -0.40 0.77 4.96; O16 0.13 -0.18 3.20; C17 3.18 -0.46 2.38; H18 4.10 0.09 2.64; H19 2.64 -0.74 3.30; H20 3.44 -1.36 1.81; O21 2.32 0.40 1.61; C22 0.98 2.90 2.74; H23 1.97 2.49 2.96; H24 0.29 2.72 3.57; H25 1.06 3.99 2.55; O26 0.46 2.28 1.55; H27 -0.75 1.96 1.45; Si(s) 0.01 0.01 -1.48; Nb(s) 0.80 2.57 -0.69; Nb(s) -2.41 -0.93 -0.62; Si(s) 1.85 -1.58 -0.70; Si(s) 2.74 1.02 0.03; Si(s) -0.70 -2.88 -0.02; Si(s) -1.72 1.55 -0.03"}}, "notes": ["Whatever has over nine atoms other than H is in a wider cell than the rest. Each energy is taken against its own cell's clean slab."], "run_times": ["a search for a fragment's poses with the learned potential PET-MAD (142 atoms): 3,906 s on 16 vCPUs (Intel Xeon).", "a search for a step's saddles with the learned potential PET-MAD, 2 runs (143 atoms): 2,670 to 5,410 s each on 16 vCPUs (AMD EPYC).", "rev-vdW-DF2 search for a saddle and its ends in our DFT code, with the learned potential PET-MAD choosing the steps, 3 runs (143 atoms): 1,247 to 1,829 s each on 16 vCPUs (AMD EPYC, Intel Xeon).", "rev-vdW-DF2 relaxation of a slab in our DFT code (116 atoms): 73 s on 16 vCPUs (AMD EPYC).", "rev-vdW-DF2 single point on a slab in our DFT code, with a search for lower electronic states, 3 runs (116 to 143 atoms): 48 to 532 s each on 16 vCPUs (AMD EPYC, Intel Xeon).", "r²SCAN+rVV10 single point on a slab in our DFT code, with a search for lower electronic states, 2 runs (116 to 143 atoms): 156 to 429 s each on 16 vCPUs (AMD EPYC, Intel Xeon).", "optB88-vdW single point on a slab in our DFT code, with a search for lower electronic states, 2 runs (116 to 143 atoms): 52 to 54 s each on 16 vCPUs (AMD EPYC).", "RPBE single point on a slab in our DFT code, with a search for lower electronic states, 2 runs (116 to 143 atoms): 37 to 42 s each on 16 vCPUs (AMD EPYC).", "searches for saddles and their ends with a learned potential, and not DFT (143 atoms): 25 s on one shared H100.", "rev-vdW-DF2 force constants of an adsorbate by finite differences in our DFT code, 5 runs (143 atoms): 902 to 2,521 s each on 16 vCPUs (AMD EPYC, Intel Xeon)."]}